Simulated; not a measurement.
{"formula": "YPd5Ge", "space_group": "P4/mmm", "property": "electric field gradients and quadrupole couplings", "method": {"name": "r²SCAN", "program": "our DFT code", "known_error": "In our tests on 74 crystals, 83 quadrupole couplings of various elements lay typically 10% from the measured ones, and within 25% four times in five, though small ones can be far off."}, "notes": ["The gradients are for atoms at rest. Vzz is the tensor's principal value of largest size. A coupling is the size of eQVzz/h, for the isotope's tabulated quadrupole moment Q (Stone, IAEA, INDC(NDS)-0833, 2021). A site's number counts its element's sites in the structure's order."], "caution": "Some of these results are doubtful; see the notes after them.", "structure": {"cell": {"a": 4.05, "c": 7.16}, "sites": [["Y", "1a", 0, 0, 0], ["Pd", "1c", 0.5, 0.5, 0], ["Pd", "4i", 0, 0.5, 0.2944], ["Ge", "1d", 0.5, 0.5, 0.5]], "relaxed_in": "r²SCAN", "starting_structure": "a calculated one from the Alexandria database"}, "values": {"sites": {"Y": {"Vzz_1e21_V_per_m2": -2.06, "asymmetry": 0.0}, "Pd1": {"Vzz_1e21_V_per_m2": -12.8, "asymmetry": 0.0, "isotope": "105Pd", "quadrupole_coupling_size_MHz": 205, "highest_NQR_line_MHz": 61.4}, "Pd2": {"Vzz_1e21_V_per_m2": -3.24, "asymmetry": 0.18, "isotope": "105Pd", "quadrupole_coupling_size_MHz": 51.6, "highest_NQR_line_MHz": 15.4}, "Ge": {"Vzz_1e21_V_per_m2": 0.19, "asymmetry": 0.0, "Vzz_axis": "along c", "isotope": "73Ge", "quadrupole_coupling_size_MHz": 0.918, "highest_NQR_line_MHz": 0.153}}}, "ground_state": {"method": "r²SCAN", "program": "our DFT code", "energy_above_hull_meV_per_atom": 0, "magnetic_order": "none"}, "notes_on_the_results": {"notes": ["By Löwdin's projections, Ge's p orbital along the axis of Vzz holds 0.96 electrons, and the two across it 0.94 each on average. These counts move charge from anions to cations, so they compare only between sites with like neighbours, and to about 0.03 electron. In our tests an imbalance of under 0.2 electron followed the gradient poorly.", "The gradient at Pd1 and Pd2 is what is left of large parts that cancel. In our repeats of gradients over 0.3 × 10²¹ V/m² that passed our other checks, our DFT code's and VASP's sizes differed by over a quarter at 3 of 36 sites of Pd and 12 of 55 of Pt.", "At Y, Pd1 and Pd2, a coarser mesh of k-points may change the gradient by up to a quarter, or by 0.04 × 10²¹ V/m² where it is small."]}, "run_times": {"this_property": ["Our DFT code, r²SCAN single point with electric field gradients (7 atoms, 3,136 k-points): 14 s on 16 vCPUs (AMD EPYC).", "Our DFT code, r²SCAN single point with electric field gradients (7 atoms, 1,536 k-points): 25 s on 4 vCPUs (AMD EPYC).", "Our DFT code, r²SCAN single point (7 atoms, 720 k-points): 19 s on 4 vCPUs (AMD EPYC).", "Together these used 6.7 vCPU-minutes."]}}